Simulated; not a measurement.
{"formula": "Ga3BN4", "space_group": "Cm", "property": "electric field gradients and quadrupole couplings", "method": {"name": "r²SCAN", "program": "dft", "known_error": "In our tests on 74 crystals, 83 quadrupole couplings of various elements lay typically 10% from the measured ones, and within 25% four times in five, though small ones can be far off."}, "notes": ["The gradients are for atoms at rest. Vzz is the tensor's principal value of largest size. A coupling is the size of eQVzz/h, for the isotope's tabulated quadrupole moment Q (Stone, IAEA, INDC(NDS)-0833, 2021). A site's number counts its element's sites in the structure's order.", "The remaining notes are on the crystal's structure and ground state.", "The gap in r²SCAN is typically 20 to 30% too narrow, by our tests."], "caution": "The crystal's structure or ground state is in some doubt; see the notes after the results.", "values": {"sites": {"Ga1": {"Vzz_1e21_V_per_m2": -4.78, "asymmetry": 0.64, "Vzz_axis": "at 27° to its shortest bond (to N)", "isotope": "69Ga", "quadrupole_coupling_size_MHz": 19.8, "highest_NQR_line_MHz": 10.5}, "Ga2": {"Vzz_1e21_V_per_m2": -4.05, "asymmetry": 0.26, "Vzz_axis": "at 31° to its shortest bond (to N)", "isotope": "69Ga", "quadrupole_coupling_size_MHz": 16.7, "highest_NQR_line_MHz": 8.46}, "Ga3": {"Vzz_1e21_V_per_m2": 4.73, "asymmetry": 0.49, "Vzz_axis": "at 60° to its shortest bond (to N)", "isotope": "69Ga", "quadrupole_coupling_size_MHz": 19.6, "highest_NQR_line_MHz": 10.2}, "B": {"Vzz_1e21_V_per_m2": -0.96, "asymmetry": 0.48, "isotope": "11B", "quadrupole_coupling_size_MHz": 0.943, "highest_NQR_line_MHz": 0.489}, "N1": {"Vzz_1e21_V_per_m2": 0.49, "asymmetry": 0.29, "isotope": "14N", "quadrupole_coupling_size_MHz": 0.244, "highest_NQR_line_MHz": 0.2}, "N2": {"Vzz_1e21_V_per_m2": -3.69, "asymmetry": 0.04, "isotope": "14N", "quadrupole_coupling_size_MHz": 1.83, "highest_NQR_line_MHz": 1.39}, "N3": {"Vzz_1e21_V_per_m2": 2.91, "asymmetry": 0.08, "isotope": "14N", "quadrupole_coupling_size_MHz": 1.44, "highest_NQR_line_MHz": 1.11}, "N4": {"Vzz_1e21_V_per_m2": 2.37, "asymmetry": 0.15, "isotope": "14N", "quadrupole_coupling_size_MHz": 1.17, "highest_NQR_line_MHz": 0.923}}}, "structure": {"cell": {"a": 11.122, "b": 3.045, "c": 5.264, "beta": 117}, "sites": [["Ga", "2a", 0, 0, 0], ["Ga", "2a", 0.2404, 0, 0.5795], ["Ga", "2a", 0.4822, 0, 0.4809], ["B", "2a", 0.7351, 0, 0.0501], ["N", "2a", 0.0517, 0, 0.3894], ["N", "2a", 0.2871, 0, 0.256], ["N", "2a", 0.5748, 0, 0.8993], ["N", "2a", 0.8011, 0, 0.8373]], "relaxed_in": "r²SCAN", "starting_structure": "an ordered model of a disordered alloy, made by putting other elements into a structure from the Materials Project or the Crystallography Open Database and relaxing it with the learned potential PET-OMat"}, "ground_state": {"method": "r²SCAN", "program": "dft", "energy_above_hull_meV_per_atom": 271, "magnetic_order": "none"}, "notes_on_the_results": {"notes": ["By Löwdin's projections, Ga1's p orbital along the axis of Vzz holds 0.49 electrons, and the two across it 0.47 each on average; Ga2's p orbital along the axis of Vzz holds 0.49 electrons, and the two across it 0.46 each on average; Ga3's p orbital along the axis of Vzz holds 0.47 electrons, and the two across it 0.49 each on average. These counts move charge from anions to cations, so they compare only between sites with like neighbours, and to about 0.03 electron. In our tests an imbalance of under 0.2 electron followed the gradient poorly.", "The remaining notes are on the crystal's structure and ground state.", "Another structure of this formula, one from the Materials Project in space group P-43m, lies 45 meV per atom below the crystal."]}, "run_times": {"this_property": ["r²SCAN single point with electric field gradients (8 atoms, 480 k-points): 14 s on 4 vCPUs (AMD EPYC).", "r²SCAN single point (8 atoms, 480 k-points): 14 s on 4 vCPUs (AMD EPYC).", "Together these used 1.9 vCPU-minutes."]}}